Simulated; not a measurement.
{"formula": "Y4Pd5Pt", "space_group": "C2/m", "property": "orbital make-up of the electronic states", "method": {"name": "r²SCAN, with Löwdin's projections of the states", "program": "our DFT code", "known_error": "In our tests on 61 crystals, our DFT code and VASP agreed within 0.05 eV on a centre and 1 point on a share nine times in ten, but another choice of orbitals often changes a share by 10 to 60% of itself, and typically moves a centre by 0.1 eV, or by 0.3 for an early metal's d and 0.7 for a metal's p."}, "notes": ["Our DFT code projects the states on free atoms' orbitals, made orthogonal by Löwdin's method, and our own script averages over energy, so counts and shares are approximate.", "A shell's centre is the mean energy of the middle 80% of its filled states, over all its element's atoms, and its marks are the means around their 10% and 90% points. Its count includes its share of the bonds, so a formally empty shell has one too.", "Energies are from the Fermi level, and states are counted down to −12 eV, or −17 for Y 4d. A shell may have gaps between its marks, so its centre is a mean and needn't be a level. Weight in a distant band can pull a mark far out, and the centre too.", "Densities of states are of both spins, and are converged to about 5%, except beside narrow peaks and in dips. Those at the Fermi level are averaged over about 0.1 eV, so beside a steep edge they take in its tail.", "The rest of the states lies in shells that aren't named, such as most elements' outer s, or in no orbital, as between the atoms. Most metals' empty p shells aren't projected on, so their neighbours' counts and shares take in part of that weight.", "The d shell of Y is wide enough to take in part of the neighbours' states, so its weight in the filled states and at the Fermi level can be too high.", "These states are calculated without spin–orbit coupling, which would split Pt 5d."], "values": {"filled_shells": {"Y 4d": {"electrons_per_atom": 1.9, "centre_eV": -2.62, "lower_mark_eV": -4.6, "upper_mark_eV": -0.4}, "Pd 4d": {"electrons_per_atom": 9.3, "centre_eV": -3.33, "lower_mark_eV": -4.5, "upper_mark_eV": -2.0}, "Pt 5d": {"electrons_per_atom": 9.1, "centre_eV": -3.13, "lower_mark_eV": -4.7, "upper_mark_eV": -1.6}}, "states_at_the_fermi_level_per_eV_per_atom": 0.45, "mean_states_per_eV_per_atom_in_ranges_from_the_fermi_level": {"−1.5 to 0 eV": 0.43, "−0.3 to 0 eV": 0.45, "0 to 0.3 eV": 0.52, "0 to 1.5 eV": 0.66}, "shares_at_the_fermi_level_percent": {"Y 4d": 54, "Pd 4d": 12, "Pt 5d": 4, "the rest": 31}, "states_at_the_fermi_level_per_eV_per_atom_of_its_element": {"Y 4d": 0.6, "Pd 4d": 0.11, "Pt 5d": 0.17}}, "structure": {"cell": {"a": 16.404, "b": 4.458, "c": 5.639, "beta": 98.89}, "sites": [["Y", "4i", 0.1704, 0, 0.8243], ["Y", "4i", 0.3932, 0, 0.6948], ["Pd", "2a", 0, 0, 0], ["Pd", "4i", 0.2345, 0, 0.3436], ["Pd", "4i", 0.4362, 0, 0.2155], ["Pt", "2c", 0, 0, 0.5]], "relaxed_in": "r²SCAN", "starting_structure": "a calculated one from the Alexandria database"}, "ground_state": {"method": "r²SCAN", "program": "our DFT code", "energy_above_hull_meV_per_atom": 53, "magnetic_order": "none"}, "notes_on_the_results": {"notes": ["Within 1.5 eV of the Fermi level the density of states, per eV and atom and averaged over about 0.1 eV, is highest (0.90) at +1.25 eV. Within 1.5 eV of the Fermi level it is lowest (0.37) at −0.45 eV."]}, "run_times": {"this_property": ["Our DFT code, r²SCAN single point with density of states (10 atoms, 448 k-points, 2,700-point k-mesh for the density of states): 75 s on 16 vCPUs (AMD EPYC)."]}}